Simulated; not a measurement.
{"title": "A matched pair for the selective deposition of HfO₂: HfI₄, with hexyne as the inhibitor, on Cu(111) and on HfO₂", "precursor": "HfI₄ [hafnium tetraiodide]", "inhibitor": "hexyne [3-hexyne]", "co-reactant": "H₂O [water]", "series": ["Selective deposition: each precursor, after hexyne [3-hexyne], on two surfaces. The first is bare Cu(111), and the second is amorphous HfO₂ with 6.7 OH per nm²", "Selective deposition: HfI₄ [hafnium tetraiodide], after each inhibitor, on two surfaces. The first is bare Cu(111), and the second is amorphous HfO₂ with 6.7 OH per nm²"], "method": "Plane-wave PAW DFT, on periodic slabs. Learned potentials quenched any glass and proposed the poses and paths, and r²SCAN+rVV10 refined the lowest, so it gives the structures, bond lengths and charges. The other functionals' energies are single points on those structures, with hybrids only where the slab has a gap. A lower pose or path may exist, and only a few sorts of first reaction were searched. On a layer those were up to three sorts at what is left of the surface, and one attack on the inhibitor.", "known_errors": "Such calculations failed our test of whether they predict a measured selectivity. A kinetic rule, which we fixed beforehand, turned their energies into a call of growth on one surface, on the other, or with no selectivity. It was right for 22 of 50 published cases (44%), where always saying “no selectivity” is right for 25. Of the 25 selective cases it got 6 and had 3 backwards, and it called 9 of the other 25 selective. Where all the functionals agreed it was right for 19 of 38. On 24 further cases it got 11, as does that same guess. This tests the slabs, the energies and that rule together, and says nothing of any one energy's accuracy. The simpler comparisons of rates that are given here weren't tested themselves, and neither they nor the methods' agreement should be read as a forecast of whether or where a film grows. Each surface is one small, ideal patch, which is taken to stay as it is. A rate is that of the most reactive site that was found, however scarce, so a face with few such sites can seem as reactive as one with many. Steps, grain boundaries, dirt, later reactions, the precursor's decomposition in the gas and the growth of nuclei are left out, so a ratio of first steps' rates isn't a film's selectivity. This method's transition states missed our check against measurements: r²SCAN+rVV10 put 18 of 19, mostly of small molecules on silicon and metals, lower against the gas than experiments do, and was off by 0.38 eV on average (76% of their mean size, or 3.7 decades in a rate at 250 °C), and rev-vdW-DF2 by 0.30 eV (59%). A second check judged r²SCAN+rVV10's mean errors by pass marks that we fixed beforehand. Its measurements are mostly of small molecules, and its desorptions mostly of weakly bound ones, near 200 K. The 55 free-energy barriers to desorption from metals were 22% off, mostly too high, which passes, but is no better than guessing one value for all (rev-vdW-DF2 was 30% off, mostly too low, and misses). Without Au and Ag r²SCAN+rVV10's error is 32%, which would miss. The 31 on bare oxides and graphite were 18% off, which passes (rev-vdW-DF2 was 29% off, and misses). The 20 prefactors of desorption were 1.5 decades off, mostly too high, which only just passes, but is no better than guessing one value for all. The 16 free-energy barriers to a first reaction on metals were 26% off, mostly too low, which misses (rev-vdW-DF2 was 26% off, mostly too low, and misses). The 14 free-energy barriers to a layer's decomposition on metals were 51% off, mostly too high, which misses, and is no better than guessing one value for all (rev-vdW-DF2 was 50% off, and misses). The worst was four times too high, in a perfect layer that left its fragments no free site, and 3 more layers gave no value. The 10 chances that a precursor reacts at a collision were 4.2 decades off, too high in 8, which misses, and is no better than guessing one value for all (rev-vdW-DF2 was 4.0 decades off, too high in 8, and misses). About half of those references are our estimates from the dose that saturates a face, whereas the calculation is for its best site. The 12 chances that H₂ or CH₄ reacts at a collision with a metal were 1.6 decades off, too high in 12, which passes (rev-vdW-DF2 was 1.0 decades off, too high in 10, and passes). The 43 full layers' densities were 27% off, which misses. On metals the outcome was right for 42 of 43 molecules that react on heating, and 18 of 27 that leave whole, which misses. Another 5 of its slowest cases hadn't ended. No rate was checked for a precursor of Mo, Ru or Hf, on a native oxide, or for any precursor on a layer.", "definitions": "Energies are electronic ones, in eV, with no zero-point term. A binding energy, a top and a reaction energy count from the surface and the molecule apart, and are negative where they lie lower. A reaction's top is its highest saddle, or what stands in for one, and its products may lie higher still. Its barrier is that top above the whole molecule's bound state, as it's given. No barrier was searched between that state and the gas or a path's start, so the desorption barrier is taken as the binding's size. A reaction's values are those of the site where its path was followed, and its product may lie lower at another. A table of the fastest reaction's rates takes each method's own fastest at each temperature. But on a layer each reaction's way in from the gas was followed too, and gives the top where it's the harder step. A layer's loss counts from the intact layer, with any co-reactant apart. It's that of one of the better-held molecules, so a weaker one may go sooner, and the last ones later. A method that has no value for it is given r²SCAN+rVV10's in the fates. Those and the uptakes are a freshly dosed layer's, before any co-reactant. A star marks what is bound to the surface, and ·H a molecule or ligand that has taken up a hydrogen.", "rates": {"about": "Rates are by transition-state theory, from each named method's energies on r²SCAN+rVV10's structures, with a value for each temperature. The spread is the range of the methods' logarithms. rev-vdW-DF2 and optB88-vdW are close kin, so their agreement shows little. Gases are ideal, with their translation, rigid rotation, symmetry number and spin. Calculated vibrations are r²SCAN+rVV10's harmonic ones, of the whole molecule and of the surface's light atoms that it engages. A small imaginary one counts as real, and any under 50 cm⁻¹ is raised to that. Vibrations from the clean face are r²SCAN+rVV10's harmonic ones for the same sort of state without the inhibitor, so they leave out any entropy that crowding takes. Estimated vibrations come from a rule of ours, which turns a gas's rigid motions into soft vibrations and is fitted to calculated ones, so their prefactors are only typical ones. On 919 calculated states, most of them outside that fit, it misses the free energy's thermal part by 12% on average (about 13-fold in a rate at 280 °C), and by far more with bulky ligands, so it's shifted to match a like calculated state where there is one. Every site is taken to cover 0.2 nm², to match the calculated one, to ignore its neighbours and to trap each molecule that strikes it while it's empty. Desorption follows from that by detailed balance. “At once” marks a constant over kT/h, about 10¹³ s⁻¹, where this theory fails and no spread is given. A reaction's rate is how fast an unreacted site is converted for good, if that were its only reaction. A product can fall back until its by-product leaves, or until a further step uses it up, which is assumed to take a second. Only the time that a site spends unreacted is counted, so a rate can exceed that step's. A layer's group that leaves as a molecule counts as lost only once it's in the gas. An H atom that splits off an arriving molecule on a metal is assumed not to return. The rate includes the wait for a molecule, so it can't exceed the collisions, and methods that all reach that limit may still differ on the barrier. Tunnelling, other conformers and a weakly bound molecule's free gliding are left out, so the spread isn't the whole error. These are single steps on an ideal face, and not rates of growth.", "celsius": [150, 250, 350], "pressures_Pa": {"precursor": 10, "inhibitor": 100, "co-reactant": 100}}, "surfaces": {"Cu(111)": {"is": "bare Cu(111)", "work_function_eV": {"r²SCAN+rVV10": 4.93}}, "HfO₂": {"is": "amorphous HfO₂ with 6.7 OH per nm²", "note": "This is one patch of 1.2 nm² of one glass, whose sites differ from each other and from other patches'.", "slab's_band_edges_from_the_vacuum_eV": {"r²SCAN+rVV10": {"highest_filled": -5.69, "lowest_empty": -1.4}, "HSE06-D3(BJ)": {"highest_filled": -6.39, "lowest_empty": -1.07}}}}, "precursor_on_the_clean_surfaces": {"Cu(111)": {"cell": "0.88 nm², 64 atoms before the gas, 4×4 k-points and 510 eV", "whole_molecule": {"held_by": "7 bonds between its Hf and the face's Cu and 8 bonds between its I and the face's Cu", "shortest_distances_Å": {"its Hf to the face's Cu": 2.39, "its I to the face's Cu": 2.74}, "its_most_stretched_bond": "Hf–I, by 10%", "bader_charge_of_the_bound_molecule_e": -0.05, "binding_energy_eV": {"r²SCAN+rVV10": -2.83, "rev-vdW-DF2": -2.14, "optB88-vdW": -2.1, "spread": "0.73 eV (26%)"}, "vibrations": "calculated", "desorption": {"log10_prefactor_per_second_at_250_C": 17.4, "log10_rate_constant_per_second": {"r²SCAN+rVV10": [-15.0, -8.8, -4.6], "rev-vdW-DF2": [-6.8, -2.1, 1.0], "optB88-vdW": [-6.3, -1.8, 1.3], "spread": [8.7, 7.0, 5.9]}}}, "fastest_reaction_by_r²SCAN+rVV10_at_250_C": {"equation": "HfI₄ → HfI₃* + I*", "doubts": ["Some of these results are doubtful; see the notes after them."], "sort": "scission of its Hf–I bond", "lengths_at_its_top_Å": {"Hf–I, parting": 3.89}, "bader_charge_of_the_gas's_atoms_at_its_end_e": 0.03, "barrier_eV": {"r²SCAN+rVV10": 0.2, "rev-vdW-DF2": 0.16, "optB88-vdW": 0.14, "spread": "0.06 eV (30%)"}, "top_eV": {"r²SCAN+rVV10": -2.63, "rev-vdW-DF2": -1.97, "optB88-vdW": -1.96, "spread": "0.67 eV (25%)"}, "reaction_energy_eV": {"r²SCAN+rVV10": -2.74, "rev-vdW-DF2": -2.12, "optB88-vdW": -2.14, "spread": "0.62 eV (23%)"}, "vibrations": "calculated", "log10_prefactor_per_second_at_250_C": 12.3, "notes_on_the_results": {"doubts": ["By r²SCAN+rVV10 at 250 °C its product mostly falls back, so its rate rests on the assumed further step, and would be higher if that is quicker, as when its parts move apart on the metal or one of them desorbs."]}}, "log10_rate_of_the_fastest_reaction_per_site_per_second": {"r²SCAN+rVV10": [-0.8, -0.6, -0.4], "rev-vdW-DF2": [0.0, 0.1, 0.1], "optB88-vdW": [0.8, 0.7, 0.6], "spread": [1.6, 1.3, 1.0]}}, "HfO₂": {"cell": "1.19 nm², 105 atoms before the gas, 1×1 k-points and 540 eV", "whole_molecule": {"held_by": "2 bonds between its Hf and the face's O, 1 bond between its I and the face's Hf and 1 hydrogen bond between its I and the face's H", "shortest_distances_Å": {"its Hf to the face's O": 2.12, "its I to the face's Hf": 3.34, "its I to the face's H": 2.65}, "its_most_stretched_bond": "Hf–I, by 9%", "bader_charge_of_the_bound_molecule_e": -0.06, "binding_energy_eV": {"r²SCAN+rVV10": -2.93, "rev-vdW-DF2": -2.4, "optB88-vdW": -2.66, "HSE06-D3(BJ)": -3.43, "ωB97M-V": -3.24, "spread": "1.03 eV (35%)"}, "vibrations": "calculated", "desorption": {"log10_prefactor_per_second_at_250_C": 18.2, "log10_rate_constant_per_second": {"r²SCAN+rVV10": [-15.3, -8.9, -4.6], "rev-vdW-DF2": [-9.0, -3.8, -0.3], "optB88-vdW": [-12.1, -6.3, -2.4], "HSE06-D3(BJ)": [-21.3, -13.7, -8.6], "ωB97M-V": [-19.0, -11.9, -7.1], "spread": [12.3, 9.9, 8.3]}}}, "fastest_reaction_by_r²SCAN+rVV10_at_250_C": {"equation": "O–H* + HfI₄ → O–HfI₃* + HI", "sort": "exchange of its I with the face's O–H", "lengths_at_its_top_Å": {"O–H, parting": 1.58, "H–I, forming": 1.71, "Hf–O, forming": 1.9}, "barrier_eV": {"r²SCAN+rVV10": 0.79, "rev-vdW-DF2": 0.67, "optB88-vdW": 0.68, "HSE06-D3(BJ)": 0.82, "ωB97M-V": 0.98, "spread": "0.31 eV (39%)"}, "top_eV": {"r²SCAN+rVV10": -2.14, "rev-vdW-DF2": -1.73, "optB88-vdW": -1.98, "HSE06-D3(BJ)": -2.61, "ωB97M-V": -2.26, "spread": "0.88 eV (41%)"}, "reaction_energy_with_the_by_product_in_the_gas_eV": {"r²SCAN+rVV10": -1.89, "rev-vdW-DF2": -1.6, "optB88-vdW": -1.78, "HSE06-D3(BJ)": -2.25, "ωB97M-V": -2.11, "spread": "0.65 eV (34%)"}, "desorption_barrier_of_the_by_product_eV": {"r²SCAN+rVV10": 0.52, "rev-vdW-DF2": 0.42, "optB88-vdW": 0.55, "HSE06-D3(BJ)": 0.69, "ωB97M-V": 0.59, "spread": "0.27 eV (52%)"}, "vibrations": "calculated and estimated", "log10_prefactor_per_second_at_250_C": 12.4}, "log10_rate_of_the_fastest_reaction_per_site_per_second": {"r²SCAN+rVV10": [3.8, 3.9, 3.9], "rev-vdW-DF2": [4.0, 3.9, 3.9], "optB88-vdW": [4.0, 3.9, 3.9], "HSE06-D3(BJ)": [2.7, 3.9, 3.9], "ωB97M-V": [2.3, 3.8, 3.9], "spread": [1.7, 0.1, 0.0]}, "other_reactions": [{"equation": "HfI₄ → HfI₃* + I*", "r²SCAN+rVV10": {"top_eV": -2.25, "reaction_energy_eV": -2.54}, "notes_on_the_results": {"doubts": ["At 250 °C its product mostly falls back."]}}]}}, "inhibitor_on_the_clean_surfaces": {"Cu(111)": {"cell": "0.88 nm², 64 atoms before the gas, 4×4 k-points and 510 eV", "whole_molecule": {"held_by": "6 bonds between its C and the face's Cu", "shortest_distances_Å": {"its C to the face's Cu": 2.06}, "its_most_stretched_bond": "C–C, by 14%", "bader_charge_of_the_bound_molecule_e": -0.64, "binding_energy_eV": {"r²SCAN+rVV10": -1.9, "rev-vdW-DF2": -1.41, "optB88-vdW": -1.36, "spread": "0.54 eV (28%)"}, "vibrations": "calculated", "desorption": {"log10_prefactor_per_second_at_250_C": 18.7, "log10_rate_constant_per_second": {"r²SCAN+rVV10": [-3.5, 0.7, 3.6], "rev-vdW-DF2": [2.3, 5.4, 7.5], "optB88-vdW": [3.0, 6.0, 8.0], "spread": [6.5, 5.3, 4.4]}}}, "fastest_reaction_by_r²SCAN+rVV10_at_250_C": {"equation": "hexyne → C₆H₉* + H*, by C–H scission", "doubts": ["Some of these results are doubtful; see the notes after them."], "sort": "scission of one of its C–H bonds", "lengths_at_its_top_Å": {"C–H, parting": 1.68}, "bader_charge_of_the_gas's_atoms_at_its_end_e": -0.85, "barrier_eV": {"r²SCAN+rVV10": 1.2, "rev-vdW-DF2": 1.21, "optB88-vdW": 1.3, "spread": "0.10 eV (8%)"}, "top_eV": {"r²SCAN+rVV10": -0.71, "rev-vdW-DF2": -0.2, "optB88-vdW": -0.06, "spread": "0.65 eV (92%)"}, "reaction_energy_eV": {"r²SCAN+rVV10": -1.31, "rev-vdW-DF2": -0.74, "optB88-vdW": -0.63, "spread": "0.68 eV (52%)"}, "vibrations": "calculated", "log10_prefactor_per_second_at_250_C": 13.7, "notes_on_the_results": {"doubts": ["By r²SCAN+rVV10 at 250 °C its H could return within a second, so its rate holds only if that H is carried off.", "Its reaction energy is that of a lower form of the product, to which no way was calculated."]}}, "log10_rate_of_the_fastest_reaction_per_site_per_second": {"r²SCAN+rVV10": [1.2, 3.6, 5.0], "rev-vdW-DF2": [1.0, 3.1, 2.9], "optB88-vdW": [0.0, 1.9, 1.7], "spread": [1.2, 1.7, 3.3]}}, "HfO₂": {"cell": "1.19 nm², 105 atoms before the gas, 1×1 k-points and 540 eV", "whole_molecule": {"held_by": "no bond or hydrogen bond, going by distances", "shortest_distances_Å": {"its C to the face's Hf": 2.91}, "bader_charge_of_the_bound_molecule_e": 0.02, "binding_energy_eV": {"r²SCAN+rVV10": -0.95, "rev-vdW-DF2": -0.77, "optB88-vdW": -1.01, "HSE06-D3(BJ)": -1.05, "ωB97M-V": -1.04, "spread": "0.28 eV (29%)"}, "vibrations": "calculated", "desorption": {"log10_prefactor_per_second_at_250_C": 17.0, "log10_rate_constant_per_second": {"r²SCAN+rVV10": [6.9, 8.8, 10.1], "rev-vdW-DF2": [9.0, 10.6, 11.6], "optB88-vdW": [6.2, 8.3, 9.6], "HSE06-D3(BJ)": [5.7, 7.9, 9.3], "ωB97M-V": [5.9, 8.0, 9.4], "spread": [3.3, 2.7, 2.3]}}}, "fastest_reaction_by_r²SCAN+rVV10_at_250_C": {"equation": "O–H* + hexyne → O–(hexyne·H)*", "doubts": ["Some of these results are doubtful; see the notes after them."], "sort": "addition of the face's O–H across its C≡C bond", "lengths_at_its_top_Å": {"O–H, parting": 0.99, "O–H, forming": 1.73, "O–C, forming": 2.08}, "bader_charge_of_the_gas's_atoms_at_its_end_e": 0.55, "barrier_eV": {"r²SCAN+rVV10": 1.72, "rev-vdW-DF2": 1.65, "optB88-vdW": 1.7, "HSE06-D3(BJ)": 1.89, "ωB97M-V": 1.97, "spread": "0.32 eV (19%)"}, "top_eV": {"r²SCAN+rVV10": 0.77, "rev-vdW-DF2": 0.88, "optB88-vdW": 0.69, "HSE06-D3(BJ)": 0.84, "ωB97M-V": 0.93, "spread": "0.24 eV (31%)"}, "reaction_energy_eV": {"r²SCAN+rVV10": -1.93, "rev-vdW-DF2": -1.78, "optB88-vdW": -1.92, "HSE06-D3(BJ)": -2.05, "ωB97M-V": -1.83, "spread": "0.27 eV (14%)"}, "vibrations": "calculated", "log10_prefactor_per_second_at_250_C": 10.8, "notes_on_the_results": {"doubts": ["Its top is that of an earlier step, on the one way that DFT traced back from its path's start, and another way might be lower."]}}, "log10_rate_of_the_fastest_reaction_per_site_per_second": {"r²SCAN+rVV10": [-10.8, -8.9, -7.6], "rev-vdW-DF2": [-12.0, -9.9, -8.5], "optB88-vdW": [-9.8, -8.1, -6.9], "HSE06-D3(BJ)": [-11.8, -9.6, -8.2], "ωB97M-V": [-12.8, -10.4, -8.9], "spread": [3.0, 2.3, 2.0]}}}, "inhibitor_layers": {"Cu(111)": {"form": "a layer of C₆H₉ from hexyne, held by C–Cu bonds (hexyne → C₆H₉* + ½ H₂)", "molecules_in_the_cell": 4, "molecules_per_nm2": 2.7, "height_Å": 4.5, "bonds_to_the_face": {"C–Cu": {"for_each_molecule": 7.0, "mean_Å": 2.12}}, "share_of_the_face_hidden_from_above": 0.88, "widest_opening_from_above_Å": 2.2, "widest_opening_with_one_missing_Å": 3.4, "energy_of_adding_the_first_eV": {"r²SCAN+rVV10": -0.95, "rev-vdW-DF2": -0.55, "optB88-vdW": -0.5, "spread": "0.45 eV (47%)"}, "loss_by_H₂O": {"equation": "C₆H₉* + H₂O → hexyne + OH*", "doubts": ["Some of these results are doubtful; see the notes after them."], "top_eV": {"r²SCAN+rVV10": 0.21, "rev-vdW-DF2": 0.33, "optB88-vdW": 0.29, "spread": "0.12 eV (57%)"}, "reaction_energy_with_the_by_product_in_the_gas_eV": {"r²SCAN+rVV10": 0.67, "rev-vdW-DF2": 0.56, "optB88-vdW": 0.51, "spread": "0.16 eV (24%)"}, "vibrations": "calculated", "log10_rate_per_molecule_per_second": {"r²SCAN+rVV10": [-1.1, -0.1, 0.2], "rev-vdW-DF2": [-1.7, -1.1, -0.7], "optB88-vdW": [-1.3, -0.7, -0.4], "spread": [0.6, 1.0, 0.9]}, "notes_on_the_results": {"doubts": ["A stretch of its way has no located saddle, and a higher one may lie there.", "The layer is crowded, in that its weakest molecule gains 0.4 eV less than a lone one in r²SCAN+rVV10. Any one molecule's loss can relieve that, so a fast loss may only thin the layer."]}}}, "HfO₂": {"no_layer": "No layer was built, since by r²SCAN+rVV10 the whole molecule leaves within a second even at 100 °C, and no reaction that was found would leave a lasting product within an hour at 1 kPa and up to 400 °C."}}, "precursor_on_a_full_layer": {"Cu(111)": {"note": "These take the layer as given, though r²SCAN+rVV10 doesn't show it to stay at 150 °C.", "cell": "1.48 nm², with 168 atoms in the slab and its layer, 2×2 k-points and a cutoff of 510 eV", "doubts": ["Some of these results are doubtful; see the notes after them."], "not_searched": ["No attack on the inhibitor was searched, since none of the usual sorts suits it and this precursor."], "whole_molecule": {"held_by": "bonding of its Hf to an inhibitor's C and bonding of its I to the face's Cu", "shortest_distances_Å": {"its I to the face's Cu": 2.63, "its Hf to an inhibitor's C": 2.27}, "height_of_its_Hf_above_the_undisturbed_layer's_highest_heavy_atom_Å": 0.5, "bader_charge_of_the_bound_molecule_e": -0.04, "binding_energy_eV": {"r²SCAN+rVV10": -1.37, "rev-vdW-DF2": -1.05, "optB88-vdW": -1.3, "spread": "0.32 eV (23%)"}, "vibrations": "estimated", "desorption": {"log10_prefactor_per_second_at_250_C": 18.2, "log10_rate_constant_per_second": {"r²SCAN+rVV10": [2.6, 5.6, 7.6], "rev-vdW-DF2": [6.5, 8.7, 10.2], "optB88-vdW": [3.5, 6.3, 8.2], "spread": [3.9, 3.1, 2.6]}}}, "fastest_reaction_by_r²SCAN+rVV10_at_250_C": {"equation": "HfI₄ → HfI₃* + I*", "doubts": ["Some of these results are doubtful; see the notes after them."], "sort": "scission of its Hf–I bond", "lengths_at_its_top_Å": {"Hf–I, parting": 3.98}, "barrier_eV": {"r²SCAN+rVV10": 0.2, "rev-vdW-DF2": 0.24, "optB88-vdW": 0.28, "spread": "0.08 eV (40%)"}, "top_eV": {"r²SCAN+rVV10": -1.17, "rev-vdW-DF2": -0.8, "optB88-vdW": -1.02, "spread": "0.37 eV (32%)"}, "reaction_energy_eV": {"r²SCAN+rVV10": -1.25, "rev-vdW-DF2": -0.88, "optB88-vdW": -1.08, "spread": "0.37 eV (30%)"}, "vibrations": "from the clean face and estimated", "log10_prefactor_per_second_at_250_C": 13.1, "notes_on_the_results": {"doubts": ["By r²SCAN+rVV10 at 250 °C its product mostly falls back, so its rate rests on the assumed further step, and would be higher if that is quicker.", "The search moved inhibitors by up to 2.4 Å across the face, and the energies include that. No barrier to those moves was calculated, so the layer may block more than this shows."]}}, "log10_rate_of_the_fastest_reaction_per_site_per_second": {"r²SCAN+rVV10": [-0.9, -2.2, -4.0], "rev-vdW-DF2": [-4.0, -5.8, -7.0], "optB88-vdW": [-2.2, -3.9, -5.4], "spread": [3.1, 3.6, 3.0]}, "notes_on_the_results": {"doubts": ["The search moved inhibitors by up to 2.3 Å across the face, and the energies include that. No barrier to those moves was calculated, so the layer may block more than this shows."]}}}, "precursor_on_a_layer_with_one_molecule_missing": {"Cu(111)": {"note": "These take the layer as given, though r²SCAN+rVV10 doesn't show it to stay at 150 °C.", "cell": "1.48 nm², with 153 atoms in the slab and its layer, 2×2 k-points and a cutoff of 510 eV", "doubts": ["Some of these results are doubtful; see the notes after them."], "not_searched": ["No further reaction was searched, since in the learned potential the precursor reacts freely with the face itself."], "whole_molecule": {"held_by": "bonding of its Hf to an inhibitor's C, bonding of its Hf to the face's Cu and bonding of its I to the face's Cu", "shortest_distances_Å": {"its Hf to the face's Cu": 2.75, "its Hf to an inhibitor's C": 2.26}, "height_of_its_Hf_above_the_undisturbed_layer's_highest_heavy_atom_Å": -1.1, "bader_charge_of_the_bound_molecule_e": 0.1, "binding_energy_eV": {"r²SCAN+rVV10": -2.72, "rev-vdW-DF2": -2.18, "optB88-vdW": -2.21, "spread": "0.54 eV (20%)"}, "vibrations": "estimated", "desorption": {"log10_prefactor_per_second_at_250_C": 18.2, "log10_rate_constant_per_second": {"r²SCAN+rVV10": [-13.4, -7.3, -3.2], "rev-vdW-DF2": [-7.1, -2.2, 1.0], "optB88-vdW": [-7.4, -2.5, 0.8], "spread": [6.3, 5.1, 4.2]}}}, "fastest_reaction_by_r²SCAN+rVV10_at_250_C": {"equation": "HfI₄ → HfI₃* + I*", "doubts": ["Some of these results are doubtful; see the notes after them."], "sort": "scission of its Hf–I bond", "lengths_at_its_top_Å": {"Hf–I, parting": 3.71}, "barrier_eV": {"r²SCAN+rVV10": 0.09, "rev-vdW-DF2": 0.07, "optB88-vdW": 0.05, "spread": "0.04 eV"}, "top_eV": {"r²SCAN+rVV10": -2.63, "rev-vdW-DF2": -2.11, "optB88-vdW": -2.16, "spread": "0.52 eV (20%)"}, "reaction_energy_eV": {"r²SCAN+rVV10": -3.07, "rev-vdW-DF2": -2.43, "optB88-vdW": -2.48, "spread": "0.64 eV (21%)"}, "vibrations": "from the clean face and estimated", "log10_prefactor_per_second_at_250_C": 13.1, "notes_on_the_results": {"doubts": ["The search moved inhibitors by up to 2.1 Å across the face, and the energies include that. No barrier to those moves was calculated, so the layer may block more than this shows."]}}, "log10_rate_of_the_fastest_reaction_per_site_per_second": {"r²SCAN+rVV10": [3.9, 3.7, 3.4], "rev-vdW-DF2": [3.4, 3.0, 2.7], "optB88-vdW": [3.5, 3.1, 2.8], "spread": [0.5, 0.7, 0.7]}, "notes_on_the_results": {"doubts": ["The search moved inhibitors by up to 1.7 Å across the face, and the energies include that. No barrier to those moves was calculated, so the layer may block more than this shows."]}}}, "comparison": {"about": "These are calculated steps on ideal slabs, and no forecast of whether or where a film grows, even where the methods agree. A rule that we built on such steps called 22 of 50 published cases of selective deposition rightly (44%), where always saying “no selectivity” gets 25. What follows comes from the same states as the rates above. The precursor's uptake is how often an empty site gains it for at least a second. Where the bound molecule stays that long, every collision is assumed to count, less any that a calculated saddle before that state turns back. Otherwise it's the collisions times the chance of its likeliest reaction that leaves its central atom there. It has a range where a product can fall back or carry that atom off, or where the whole molecule, if it ignored its neighbours, would fill most sites but leaves within a second, as the further step that uses that state up takes a second or no time. Where r²SCAN+rVV10 has a by-product leave within that second, its calculated exit is the further step, and gives no range. By our own criterion the inhibitor stays where a lone molecule takes the layer's form within 100 s at 100 Pa, and then can't return to the gas within a second. A form that loses an H to a metal, or an acidic one to a bare metallic nitride's N or a metal's adsorbed O (whose hop to the metal is assumed), stays instead unless it's over 0.2 eV uphill in free energy, with that H adsorbed or gone as H₂ at 0.1 Pa, and always where we lack the H's energy. The layer is then taken to be complete, unless heat removes one of its molecules, or takes one over the top of a scission on a metal (other than a β hydrogen's), within a second, which may only thin it, and the precursor then has no rate. Nor has it where a form that wouldn't last crosses such a top, or loses one of two fragments other than H, sooner than it returns to the gas. Otherwise, where no form stays the surface is taken to be clean, though a few molecules may still break there, and where only another form does, whose layer wasn't calculated, the precursor has no rate. A layer is full by our own cut-off on what a further molecule gains, and a missing molecule's site is as it was before the inhibitor came. Further bonds, cross-links and reactions of a molecule's leftover ligands are left out, and only a few sorts of loss were searched. A form that has given off a by-product is assumed not to return, though on a hydroxylated oxide it might, by taking a neighbouring OH's proton.", "the_inhibitor's_fate": {"Cu(111)": {"note": "These leave out its decomposition, which has no calculated rate.", "r²SCAN+rVV10": ["stays in another form", "stays unless it decomposes", "stays unless it decomposes"], "rev-vdW-DF2": ["stays but may not fill its layer", "stays but may not fill its layer", "stays only if its by-product can't return"], "optB88-vdW": ["stays but may not fill its layer", "stays only if its by-product can't return", "stays only if its by-product can't return"]}, "HfO₂": {"r²SCAN+rVV10": ["reacts too slowly to stay", "reacts too slowly to stay", "reacts too slowly to stay"], "rev-vdW-DF2": ["reacts too slowly to stay", "reacts too slowly to stay", "reacts too slowly to stay"], "optB88-vdW": ["reacts too slowly to stay", "reacts too slowly to stay", "reacts too slowly to stay"], "HSE06-D3(BJ)": ["reacts too slowly to stay", "reacts too slowly to stay", "reacts too slowly to stay"], "ωB97M-V": ["reacts too slowly to stay", "reacts too slowly to stay", "reacts too slowly to stay"]}}, "log10_of_the_precursor's_uptake_on_Cu(111)_over_that_on_HfO₂": {"without the inhibitor": {"r²SCAN+rVV10": [0.0, 0.0, 0.0], "rev-vdW-DF2": [0.0, 0.0, -0.9], "optB88-vdW": [0.0, 0.0, -0.8], "spread": [0.0, 0.0, 0.9]}}, "at_250_C": {"the inhibitor": "By r²SCAN+rVV10, on Cu(111) the inhibitor stays unless it decomposes, and on HfO₂ it reacts too slowly to stay. On Cu(111) the layer's form lasts only if the H that it loses is carried off. On Cu(111) H₂O removes a better-held molecule of the layer in very roughly 10^0 s (C₆H₉* + H₂O → hexyne + OH*, +0.7 eV), which may only thin it, as it's crowded. What that leaves can differ from the calculated gap. On Cu(111) no rate is given for the layer's loss by heat.", "without the inhibitor": "By r²SCAN+rVV10, on Cu(111) the precursor binds by 2.8 eV and stays, and is assumed to be taken up at every collision, which is an upper limit, as any barrier on its way in is left out. On HfO₂ the precursor binds by 2.9 eV and stays, and is assumed to be taken up at every collision, which is an upper limit, as any barrier on its way in is left out. Its calculated uptake is within tenfold on the two by all 3 methods. It's over 1 s⁻¹ on both by all 3 methods."}}, "run_times": {"about": "Measured hours of all the calculations that this pair draws on, most of which other records share. A card is a GPU.", "programs": ["dft", "dft", "PET-MAD-S 1.6.0", "simple-dftd3 1.7"], "r²SCAN+rVV10": {"core_hours": 740.04, "card_hours": 0.07}, "rev-vdW-DF2": {"core_hours": 142.83}, "optB88-vdW": {"core_hours": 118.59}, "HSE06-D3(BJ)": {"core_hours": 4.64, "card_hours": 0.12}, "ωB97M-V": {"core_hours": 13.1, "card_hours": 0.27}, "searches, and other runs": {"core_hours": 298.81, "card_hours": 0.16}}}